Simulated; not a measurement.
{"formula": "TiPtSn", "space_group": "F-43m", "property": "relaxed structure and ground state", "method": {"name": "vdW-DF-cx", "program": "VASP 6.6.1", "in_general": "The crystal is relaxed with density functional theory in VASP, a plane-wave PAW code, using vdW-DF-cx, a nonlocal van der Waals functional, with spin. DFT starts from a learned potential's guess (PET-MAD or PET-OMat) where that lies near the starting structure, and from the starting structure too where the guess goes far. A few collinear magnetic orders are tried wherever a moment survives, and the relaxation keeps the starting symmetry unless such an order lowers it. All this is at 0 K, for perfectly ordered crystals, without zero-point energy, spin–orbit coupling or a Hubbard U. VASP gives the energies, forces and stresses, and our own optimiser moves the atoms and the cell, with the stress corrected for the finite cutoff."}, "structure": {"cell": {"a": 6.163}, "sites": [["Ti", "4a", 0, 0, 0], ["Pt", "4c", 0.25, 0.25, 0.25], ["Sn", "4b", 0.5, 0.5, 0.5]], "relaxed_in": "vdW-DF-cx", "starting_structure": "a measured one from the Crystallography Open Database", "before_relaxation": {"space_group": "F-43m", "cell": {"a": 6.16}, "sites": [["Ti", "4a", 0, 0, 0], ["Pt", "4c", 0.25, 0.25, 0.25], ["Sn", "4b", 0.5, 0.5, 0.5]]}}, "values": {"volume_Å3_per_atom": 19.5, "density_g_per_cm3": 10.26, "formation_energy_eV_per_atom": -0.818, "band_gap_eV": 0.82, "least_direct_gap_eV": 1.52, "magnetic_order": "none"}, "measured": ["Measured at an unlisted temperature: a = 6.160 Å (Palstra et al., Journal of Magnetism and Magnetic Materials 67, 331, 1987; COD 1522660). The relaxed volume is 0.1% larger."], "notes_on_the_results": {"notes": ["Relaxed TiPtSn: space group F-43m, 3 atoms in the primitive cell, 19.50 Å³ per atom, 10.26 g/cm³", "Neighbours: Ti has 4 Pt at 2.67 Å and 6 Sn at 3.08 Å. Pt has 4 Sn at 2.67 Å and 4 Ti at 2.67 Å. Sn has 4 Pt at 2.67 Å and 6 Ti at 3.08 Å.", "Formation energy: −0.818 eV per atom, from ω-Ti (space group P6/mmm; vdW-DF-cx puts this form 14 meV per atom lower than hcp Ti), fcc Pt (space group Fm-3m) and white Sn (space group I4_1/amd; vdW-DF-cx puts this form 56 meV per atom lower than grey Sn).", "Magnetism: no moments survive from a start with parallel spins.", "Band gap (vdW-DF-cx): 0.82 eV, indirect, from Γ to X. The least direct gap is 1.52 eV, at a point near k = (0.29, 0.29, 0). Here k is in the reciprocal axes of the conventional cell."]}, "run_times": {"this_calculation": ["VASP, vdW-DF-cx single point, 3 runs (3 atoms): from 26 s (5×5×5 k-mesh, spin-polarised, light settings) to 33 s (8×8×8 k-mesh) on 16 vCPUs, summing to 89 s.", "The learned potential PET-OMat, finite-difference Hessian to precondition DFT's relaxation (3 atoms): 14 s on 4 vCPUs (AMD EPYC).", "VASP, vdW-DF-cx relaxation (3 atoms, 6×6×6 k-mesh, 3 steps): 47 s on 16 vCPUs (Intel Xeon).", "VASP, vdW-DF-cx single point with band energies (3 atoms, 7×7×7 k-mesh, bands at 96 k-points): 65 s on 16 vCPUs (AMD EPYC).", "Together these used 55 vCPU-minutes."]}}